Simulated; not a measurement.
{"formula": "TiNiPd", "space_group": "C2/m", "property": "relaxed structure and formation energy", "method": {"name": "r²SCAN", "program": "dft", "known_error": "On alloys and other crystals with few anions or none in our tests, it missed measured formation enthalpies by 0.05 eV per atom and volumes by 1.5% on average. Its competing phases and elements may have used any of our builds. Put on one zero, their energies agreed within 0.13 meV per atom in nine of ten, but about one magnetic run in fifty ended in another state."}, "notes": ["A learned potential took the relaxation's first steps, and DFT finished it. No distortion of lower symmetry was looked for, except any that an order of spins or orbitals brings, so the crystal may be unstable against one.", "The hull is built from a list of measured and predicted phases of these elements, in the same method. Most of those were relaxed by a learned potential and then loosely by DFT, which in a few left the potential's cell as it was.", "In our tests the cohesive energies of 22 transition metals missed by 0.4 eV per atom on average, and a compound carries its elements' errors in proportion.", "The states at the Fermi level are averaged over about 0.1 eV.", "The formation energy is relative to ω-Ti (lower in r²SCAN than its usual form), ferromagnetic fcc Ni and fcc Pd (ferromagnetic in r²SCAN, unlike the real metal; the moments lower that metal by about 10 meV per Pd atom).", "Our list of phases has no other structure of this formula, so none was compared."], "values": {"formation_energy_eV_per_atom": -0.525, "energy_above_hull_meV_per_atom": 25, "cohesive_energy_eV_per_atom": 5.0, "band_gap_eV": 0.0, "states_at_fermi_level_per_eV_per_atom": 0.54, "unenhanced_sommerfeld_coefficient_mJ_per_K2_per_mol_of_atoms": 1.28, "density_g_per_cm3": 8.62, "volume_Å3_per_atom": 13.68, "magnetic_order": "none", "dimensions_of_bonding": 3, "is_polar": false, "nearest_neighbours_Å": {"Ti–Ni": 2.43, "Ti–Pd": 2.63}, "neighbours": {"Ti": "5 Ni (2 at 2.43, 2 at 2.56 and 1 at 2.96 Å), 5 Pd (2 at 2.63, 1 at 2.67 and 2 at 2.79 Å) and 3 Ti (2 at 3.00 and 1 at 3.08 Å)", "Ni": "5 Ti (2 at 2.43, 2 at 2.56 and 1 at 2.96 Å), 3 Ni (1 at 2.54 and 2 at 2.55 Å) and 3 Pd (2 at 2.69 and 1 at 2.95 Å)", "Pd": "5 Ti (2 at 2.63, 1 at 2.67 and 2 at 2.79 Å), 3 Ni (2 at 2.69 and 1 at 2.95 Å) and 5 Pd (1 at 2.81, 2 at 2.84 and 2 at 3.00 Å)"}, "lowest_mixture_of_other_formulas": [{"formula": "Ti3Pd5", "space_group": "P4/mmm", "share_of_atoms": 0.485, "formation_energy_eV_per_atom": -0.63, "structure_is_from": "the Materials Project"}, {"formula": "TiNi3", "space_group": "P6_3/mmc", "share_of_atoms": 0.364, "formation_energy_eV_per_atom": -0.465, "structure_is_from": "the Materials Project"}, {"formula": "Ti2Ni2Pd", "space_group": "P4/mbm", "share_of_atoms": 0.151, "formation_energy_eV_per_atom": -0.498, "structure_is_from": "Alexandria"}], "energy_above_that_mixture_meV_per_atom": 25}, "structure": {"cell": {"a": 8.898, "b": 2.997, "c": 6.615, "beta": 111.48}, "sites": [["Ti", "4i", 0.0097, 0, 0.2376], ["Ni", "4i", 0.348, 0, 0.9516], ["Pd", "4i", 0.3319, 0, 0.3896]], "relaxed_in": "r²SCAN", "before_relaxation": {"source": "a calculated one from the Alexandria database", "space_group": "C2/m", "cell": {"a": 8.99, "b": 3.016, "c": 6.683, "beta": 111.34}, "sites": [["Ti", "4i", 0.0111, 0, 0.2386], ["Ni", "4i", 0.3486, 0, 0.9519], ["Pd", "4i", 0.3324, 0, 0.3899]]}}, "notes_on_the_results": {"notes": ["No lower state came from starting with parallel or opposed spins."]}, "run_times": {"relaxation_and_ground_state": ["The learned potential PET-OMat, first guess at the structure, which DFT may not use (6 atoms): 10 s on 4 vCPUs (AMD EPYC).", "r²SCAN single point, 7 runs (6 atoms): from 8 s (400 k-points, light settings) to 26 s (400 k-points, spin-polarised, light settings) on 4 vCPUs (AMD EPYC), summing to 1.9 min.", "r²SCAN single point, 4 runs (12 atoms, 200 k-points, spin-polarised, light settings): 11 to 19 s each on 16 vCPUs (AMD EPYC), summing to 54 s.", "r²SCAN relaxation (6 atoms, 480 k-points, 7 steps): 12 s on 16 vCPUs (AMD EPYC).", "r²SCAN single point with band energies (6 atoms, 648 k-points, bands at 777 k-points): 10 s on 16 vCPUs (AMD EPYC).", "Together these used 28 vCPU-minutes."]}}